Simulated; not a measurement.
{"formula": "Sr2Mg3Rh2", "space_group": "C2/m", "property": "Bader charges", "method": {"name": "r²SCAN, with Bader's analysis of the density", "program": "our DFT code", "known_error": "In our tests on over 100 crystals, our DFT code's and VASP's mean charges of an element differed by 0.01 e in the median, and by about 0.3 e at most, in perchlorates, where our DFT code's match a calculation with all the electrons."}, "notes": ["Sites are numbered by element in the order of the structure's list, and are given only where an element's atoms differ by 0.05 e or more.", "A Bader charge is not an oxidation state: in a salt it's usually smaller, and in an alloy it also counts how the atoms share the space.", "Our own script averages the atoms' charges, and gives any maximum of the density on a bond between two like atoms of a non-metal or metalloid to those atoms.", "Electrons between the atoms, as in an electride, count as an atom's unless the density has a maximum there."], "values": {"mean_charges_e": {"Sr": 1.23, "Mg": 1.15, "Rh": -2.96}, "charges_of_unlike_sites_e": {"Mg1": 1.31, "Mg2": 1.07}, "mean_basin_volumes_Å3": {"Sr": 21.7, "Mg": 12.0, "Rh": 44.5}}, "structure": {"cell": {"a": 11.204, "b": 4.334, "c": 7.765, "beta": 116.74}, "sites": [["Sr", "4i", 0.3608, 0, 0.2184], ["Mg", "2a", 0, 0, 0], ["Mg", "4i", 0.1527, 0, 0.4295], ["Rh", "4i", 0.3666, 0, 0.798]], "relaxed_in": "r²SCAN", "starting_structure": "a calculated one from the Alexandria database"}, "ground_state": {"method": "r²SCAN", "program": "our DFT code", "energy_above_hull_meV_per_atom": 22, "magnetic_order": "none"}, "run_times": {"this_property": ["Our DFT code, r²SCAN single point with Bader charges (7 atoms, 525 k-points): 11 s on 16 vCPUs (AMD EPYC)."]}}